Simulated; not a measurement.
{"formula": "Tl3NbSe4", "space_group": "I-43m", "property": "surface energy and band edges", "of": {"face": "(1 0 0)", "termination": "2 Se, with Tl3Nb at 1.39 Å beneath it as cut"}, "method": {"name": "r²SCAN+rVV10 on a slab, with HSE06 for the band edges that are marked so", "program": "dft", "known_error": "In our tests on ten faces, ionisation energies were on average 0.4 eV off in HSE06 and 0.8 in r²SCAN, and up to 1.1 and 1.7 too low (MgO), and seven faces' affinities 0.3 and 0.4 eV off on average, and up to 0.9 and 1.2; the surface energy is untested."}, "notes": ["The band edges are the crystal's own, and leave out the face's states in the gap.", "The cut breaks 6.5 Tl–Se (3.21 Å) bonds per nm², besides 13.0 Tl–Se (3.85 Å) contacts, for the two new faces together.", "The slab is bare and stoichiometric. A learned potential (PET-OMat) chose its cut and starting positions, from which r²SCAN+rVV10 relaxed it, with its middle held. A reconstruction may have been missed.", "The remaining notes are on the crystal's structure and ground state.", "The gap in r²SCAN+rVV10 is typically 20 to 30% too narrow, by our tests.", "With spin–orbit coupling a gap in r²SCAN+rVV10 is usually too narrow, so it needn't be nearer the real one than the gap without."], "structure": {"cell": {"a": 7.858}, "sites": [["Tl", "6b", 0, 0.5, 0.5], ["Nb", "2a", 0, 0, 0], ["Se", "8c", 0.1768, 0.1768, 0.1768]], "relaxed_in": "r²SCAN+rVV10", "starting_structure": "a calculated one from the Materials Project", "slab": {"atoms": 40, "thickness_A": 19.6, "surface_cell": {"a": 7.86, "b": 7.86, "gamma": 90.0}}}, "values": {"surface_energy_J_per_m2": 0.3, "ionisation_energy_eV": 6.27, "electron_affinity_eV": 4.09, "ionisation_energy_hse06_eV": 6.46, "electron_affinity_hse06_eV": 3.84, "gap_at_face_eV": 2.03, "filled_surface_states_above_valence_top_eV": 0.14, "tensile_surface_stress_averaged_over_directions_N_per_m": 0.2, "outer_atoms_move_out_from_slab_middle_A": {"Se": -0.06}}, "ground_state": {"method": "r²SCAN+rVV10", "program": "dft", "energy_above_hull_meV_per_atom": 0, "magnetic_order": "none"}, "notes_on_the_results": {"notes": ["The values leave out spin–orbit coupling, which takes the crystal's gap from 2.18 to 1.91 eV, and can move both band edges."]}, "run_times": {"this_property": ["The learned potential PET-OMat, first guess at the structure, which DFT may not use (8 atoms): 7 s on 4 vCPUs (Intel Xeon).", "The learned potential PET-OMat, screening and relaxations of candidate slabs, 4 runs (at most 128 atoms): from 60 s (1 face) to 3.0 min (8 faces) on 16 vCPUs (AMD EPYC), summing to 8.0 min.", "r²SCAN+rVV10 relaxation in a fixed cell, 2 runs (24 atoms, 9 k-points, cell with vacuum, 5 steps): 26 s to 2.2 min each on 4 vCPUs (Intel Xeon).", "r²SCAN+rVV10 single point, 4 runs: from 9 s (8 atoms, 45 k-points) to 37 s (24 atoms, 9 k-points, cell with vacuum) on 4 vCPUs, summing to 90 s.", "r²SCAN+rVV10 relaxation in a fixed cell, 4 runs (cell with vacuum): from 15 s (40 atoms, 4 k-points, 6 steps) to 61 s (64 atoms, 4 k-points, 7 steps) on 16 vCPUs, summing to 2.5 min.", "r²SCAN+rVV10 single point, 8 runs (cell with vacuum): from 6 s (40 atoms, 4 k-points) to 4.9 min (64 atoms, 35 k-points) on 16 vCPUs, summing to 7.2 min.", "r²SCAN+rVV10 single point, 5 runs: from 13 s (8 atoms, 60 k-points) to 3.5 min (8 atoms, 945 k-points) on 4 vCPUs (Intel Xeon), summing to 4.8 min.", "r²SCAN+rVV10 single point with band energies, 3 runs (cell with vacuum): from 46 s (40 atoms, 9 k-points, bands at 10 k-points) to 1.9 min (64 atoms, 4 k-points, bands at 6 k-points) on 16 vCPUs (Intel Xeon), summing to 3.9 min.", "r²SCAN+rVV10 single point with band energies, 2 runs (8 atoms, bands at 1 k-point): 7 s (3×3×3 k-mesh) and 8 s (32 k-points) on 4 vCPUs (Intel Xeon).", "HSE06 single point (8 atoms, 32 k-points): 13 s on 16 vCPUs (Intel Xeon).", "HSE06 single point, 3 runs (4 k-points, cell with vacuum): from 19 s (24 atoms) to 54 s (40 atoms) on 16 vCPUs, summing to 1.7 min.", "Together these used 6.9 vCPU-hours.", "These runs were for 4 cuts of its faces together."]}}